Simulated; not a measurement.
{"formula": "Sr2Ag4ZnGa3", "space_group": "P-4m2", "property": "Bader charges", "method": {"name": "r²SCAN, with Bader's analysis of the density", "program": "our DFT code", "known_error": "In our tests on over 100 crystals, our DFT code's and VASP's mean charges of an element differed by 0.01 e in the median, and by about 0.3 e at most, in perchlorates, where our DFT code's match a calculation with all the electrons."}, "notes": ["Sites are numbered by element in the order of the structure's list, and are given only where an element's atoms differ by 0.05 e or more.", "A Bader charge is not an oxidation state: in a salt it's usually smaller, and in an alloy it also counts how the atoms share the space.", "Our own script averages the atoms' charges, and gives any maximum of the density on a bond between two like atoms of a non-metal or metalloid to those atoms.", "Electrons between the atoms, as in an electride, count as an atom's unless the density has a maximum there."], "structure": {"cell": {"a": 4.505, "c": 10.743}, "sites": [["Sr", "2g", 0, 0.5, 0.251], ["Ag", "1a", 0, 0, 0], ["Ag", "1b", 0.5, 0.5, 0], ["Ag", "2g", 0, 0.5, 0.6288], ["Zn", "1c", 0.5, 0.5, 0.5], ["Ga", "1d", 0, 0, 0.5], ["Ga", "2g", 0, 0.5, 0.8722]], "relaxed_in": "r²SCAN", "starting_structure": "a calculated one from the Alexandria database"}, "values": {"mean_charges_e": {"Sr": 1.42, "Ag": -0.65, "Zn": 0.04, "Ga": -0.09}, "charges_of_unlike_sites_e": {"Ag1": -0.54, "Ag2": -0.53, "Ag3": -0.77}, "mean_basin_volumes_Å3": {"Sr": 19.8, "Ag": 24.5, "Zn": 18.5, "Ga": 20.7}}, "ground_state": {"method": "r²SCAN", "program": "our DFT code", "energy_above_hull_meV_per_atom": 57, "magnetic_order": "none"}, "run_times": {"this_property": ["Our DFT code, r²SCAN single point with Bader charges (10 atoms, 384 k-points): 43 s on 4 vCPUs (AMD EPYC)."]}}